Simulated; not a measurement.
{"formula": "TaRu5Ga4", "space_group": "P4/mmm", "property": "plasma frequency and Fermi velocity", "method": {"name": "r²SCAN", "program": "The DFT code and BoltzTraP2 26.3.1", "known_error": "In our tests on 28 metals, its plasma frequencies missed the measured ones by 13% in the median and were mostly too high, most of all in the magnets Fe and FeSn, at 1.7 and 2.6 times the measured."}, "notes": ["BoltzTraP2 interpolated the bands from 904 irreducible k-points. The sums over the Fermi surface are at 300 K, without spin–orbit coupling. The plasma frequency is Drude's, unscreened. All electrons are taken to have one mean free path λ, which isn't calculated. Correlations that make electrons heavier are left out.", "These are the figures of the magnetic order that is given, and can change much with that order."], "caution": "The crystal's structure or ground state is in some doubt; see the notes after the results.", "structure": {"cell": {"a": 3.062, "c": 14.918}, "sites": [["Ta", "1a", 0, 0, 0], ["Ru", "1d", 0.5, 0.5, 0.5], ["Ru", "2h", 0.5, 0.5, 0.1031], ["Ru", "2h", 0.5, 0.5, 0.3008], ["Ga", "2g", 0, 0, 0.2075], ["Ga", "2g", 0, 0, 0.4017]], "relaxed_in": "r²SCAN", "starting_structure": "a calculated one from the Alexandria database"}, "values": {"plasma_frequency_eV": 5.09, "rms_fermi_velocity_1e5_m_per_s": 5.05, "resistivity_times_mean_free_path_1e-16_ohm_m2": 12.0, "lowest_plasma_frequency_eV": 2.9, "highest_plasma_frequency_eV": 5.89, "resistivity_times_mean_free_path_along_best_axis_1e-16_ohm_m2": 9.1, "resistivity_times_mean_free_path_along_worst_axis_1e-16_ohm_m2": 32.5, "spin_polarisation_of_current_percent": 0}, "ground_state": {"method": "r²SCAN", "program": "dft", "energy_above_hull_meV_per_atom": 57, "magnetic_order": "ferromagnetic", "kind_of_order_is_decided_in_this_method": false}, "notes_on_the_results": {"notes": ["The plasma frequency is 5.89 eV in the ab plane and 2.90 along c, with a root mean square of 5.09.", "The resistivity times λ is 9.10 × 10⁻¹⁶ Ω m² in the ab plane and 32.5 along c, with a harmonic mean of 12.0.", "The mean plasma frequency is 3.61 eV for the majority spin and 3.60 eV for the minority spin, which add in squares. In these sums the two spins have 0.23 and 0.31 states per eV and atom, with root-mean-square velocities of 5.51 and 4.69 × 10⁵ m/s. With one relaxation time, the current's spin polarisation is 0%.", "The remaining notes are on the crystal's structure and ground state.", "The magnetic order is undecided, since the lowest states are too close to rank with confidence. DFT often gives a metal weak moments that the real one lacks, so this one's may not be real."]}, "run_times": {"this_property": ["r²SCAN single point with band energies, 8 runs (10 atoms, 676 k-points, spin-polarised): from 18 s (bands at 70 k-points) to 37 s (bands at 320 k-points) on 16 vCPUs (AMD EPYC), summing to 3.8 min.", "BoltzTraP2, band interpolation and Boltzmann transport, 4 runs (10 atoms, 22 bands): from 9 s (70 irreducible k-points) to 19 s (904 irreducible k-points) on 4 vCPUs (AMD EPYC), summing to 50 s.", "Together these used 64 vCPU-minutes."]}}